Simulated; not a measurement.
{"formula": "Sr4NiO6", "space_group": "R-3c", "property": "lattice thermal conductivity", "of": {"temperature_K": 600}, "method": {"name": "the phonons' Boltzmann equation with three-phonon, four-phonon and isotope scattering, and wave-like tunnelling between branches, on forces from r²SCAN+U", "program": "The DFT code, phono3py 4.13 and FourPhonon 1.3, with our own scripts for the force constants", "known_error": "In our test of r²SCAN near 300 K on 44 crystals that are bonded in three dimensions, it lay typically 13% above single crystals' measured values and 50% above polycrystals', and one in ten was off by a factor of 2."}, "notes": ["The crystal is taken as perfectly ordered, and any mixing of its elements on one kind of site, as in a solid solution, would usually lower the conductivity, and greatly if their masses differ widely.", "The conductivity is a mean over directions, for the perfect lattice as it is at 0 K, whether or not that survives to this temperature.", "The force constants were fitted to the forces in 64 randomly displaced supercells, with Born charges found by perturbation theory with r²SCAN+U.", "The strongest bonds set the cubic forces' share, which says little of a loosely held atom.", "The carriers' medians are weighted by the heat that each mode carries, and that of the free path needn't be the product of the other two. These medians follow whichever modes still carry the heat, so more scattering can raise them.", "Branches are counted from the lowest at each wavevector.", "The phonons' mesh has 375 wavevectors, and a listed mode's share of the heat is that of all its equivalent wavevectors together. The modes nearest Γ also stand for the longer waves that the mesh misses, so their shares, and those of the lowest frequencies, depend on the mesh.", "Tunnelling between branches is in the conductivity, and is left out of the shares of the heat and of the medians.", "The grains' walls are taken to scatter every phonon. The values by axis within one grain have the bulk crystal's tunnelling.", "An element's sites are numbered in the order in which the structure lists them.", "Wavevectors q are in the reciprocal axes of the conventional cell.", "The remaining notes are on the crystal's structure and ground state.", "In a compound of low-spin Fe, Co or Ni without moments, the gap in r²SCAN+U can be too wide as well as too narrow."], "structure": {"cell": {"a": 9.574, "c": 11.827}, "sites": [["Sr", "6a", 0, 0, 0.25], ["Sr", "18e", 0.3717, 0, 0.25], ["Ni", "6b", 0, 0, 0], ["O", "36f", 0.0244, 0.1775, 0.4051]], "relaxed_in": "r²SCAN+U (U = 2.4 eV on Ni)", "starting_structure": "a guess, made by putting other elements into another crystal's structure, and relaxing or resizing it with learned potentials"}, "values": {"conductivity_W_per_m_K": 2.3, "conductivity_by_axis_W_per_m_K": {"a": 2.2, "b": 2.2, "c": 2.6}, "isotopically_pure_conductivity_W_per_m_K": 2.3, "conductivity_in_100_nm_grains_W_per_m_K": 2.0, "conductivity_by_axis_within_one_100_nm_grain_W_per_m_K": {"a": 1.9, "b": 1.9, "c": 2.2}, "frequency_below_which_heat_is_carried_in_100_nm_grains_cm-1": {"50%": 76, "90%": 226}, "percent_of_heat_by_the_lowest_three_branches_in_100_nm_grains": 57, "lattice_thermal_diffusivity_mm2_per_s": 0.84, "isochoric_heat_capacity_MJ_per_m3_K": 2.77, "heat_carriers": {"median_free_path_nm": 12, "median_speed_km_per_s": 2.9, "median_lifetime_ps": 3.6, "percent_of_heat_capacity_that_carries_half_the_heat": 0.74}, "frequency_below_which_heat_is_carried_cm-1": {"50%": 61, "90%": 209}, "percent_of_heat_by_frequency_cm-1": {"0 to 50": 39, "50 to 100": 32, "100 to 150": 12, "150 to 200": 6, "200 to 250": 4, "250 to 300": 3, "over 300": 4}, "percent_of_heat_by_branch": {"1": 18, "2": 25, "3": 21, "4": 4, "5": 5, "6": 1, "7 to 66": 26}, "modes_that_carry_the_most_heat": [{"branch": 3, "at": "q = (1/5, 0, 0)", "equivalent_wavevectors": 6, "frequency_cm-1": 45, "speed_km_per_s": 5.5, "lifetime_ps": 12, "percent_of_heat": 8.1}, {"branch": 2, "at": "q = (1/5, 0, 0)", "equivalent_wavevectors": 6, "frequency_cm-1": 26, "speed_km_per_s": 3.2, "lifetime_ps": 23, "percent_of_heat": 5.2}, {"branch": 3, "at": "q = (0, 0, 1/5)", "equivalent_wavevectors": 2, "frequency_cm-1": 36, "speed_km_per_s": 6.2, "lifetime_ps": 17, "percent_of_heat": 3.4}, {"branch": 3, "at": "q = (1/5, 0, 1/5)", "equivalent_wavevectors": 6, "frequency_cm-1": 55, "speed_km_per_s": 5.3, "lifetime_ps": 5.5, "percent_of_heat": 2.8}, {"branch": 2, "at": "q = (0, 1/5, 1/5)", "equivalent_wavevectors": 6, "frequency_cm-1": 35, "speed_km_per_s": 3.4, "lifetime_ps": 13, "percent_of_heat": 2.7}, {"branch": 2, "at": "q = (1/5, 0, 1/5)", "equivalent_wavevectors": 6, "frequency_cm-1": 35, "speed_km_per_s": 3.4, "lifetime_ps": 12, "percent_of_heat": 2.5}, {"branch": 3, "at": "q = (0, 1/5, 1/5)", "equivalent_wavevectors": 6, "frequency_cm-1": 54, "speed_km_per_s": 5.1, "lifetime_ps": 5.1, "percent_of_heat": 2.4}, {"branch": 1, "at": "q = (0, 1/5, 1/5)", "equivalent_wavevectors": 6, "frequency_cm-1": 32, "speed_km_per_s": 3.2, "lifetime_ps": 13, "percent_of_heat": 2.4}], "heat_capacity_weighted_anharmonic_linewidth_percent_of_frequency": 3.9, "cubic_forces_at_classical_thermal_displacements_percent_of_harmonic": 21, "four_phonon_percent_of_heat_carrying_phonons_scattering": 8, "tunnelling_percent_of_conductivity": 21}, "ground_state": {"method": "r²SCAN+U", "program": "dft", "energy_above_hull_meV_per_atom": 18, "magnetic_order": "none"}, "notes_on_the_results": {"notes": ["The conductivity would be 7% higher without four-phonon scattering, and unchanged in the relaxation-time approximation.", "Our own correction for the longest sound waves, which phono3py's mesh samples poorly, gives 12% of the conductivity.", "Tunnelling isn't calculated again for the mean values without four-phonon scattering, with one isotope of each element and in grains, but is held at 0.49 W/(m K).", "By the fitted force constants, the lowest optical mode at Γ is 80 cm⁻¹, with 88% of its kinetic energy on Sr (57% on Sr1 and 31% on Sr2) and 12% on O; and the lowest mode of the waves that double the cell, at q = (1/2, 0, 1/2), is 64 cm⁻¹, with 85% of its kinetic energy on Sr (56% on Sr2 and 28% on Sr1) and 11% on O.", "A separate calculation of its harmonic spectrum, by frozen waves, found no imaginary mode at its own wavevectors."]}, "run_times": {"this_property": ["Drawing of randomly displaced supercells: 3 s on 4 vCPUs (AMD EPYC).", "r²SCAN+U single point, 68 runs: from 14 s (66 atoms, 2×2×2 k-mesh) to 74 s (110 atoms, 2×2×2 k-mesh) on 16 vCPUs (AMD EPYC), summing to 35 min.", "r²SCAN+U DFPT permittivity and Born charges with their ground state (22 atoms, 54 k-points, 96-point k-mesh for the field's response in a reduced basis): 3.5 min on 16 vCPUs (AMD EPYC).", "phono3py and FourPhonon, phonon Boltzmann transport with three-phonon scattering and randomly sampled four-phonon processes, after a fit of force constants to given forces (22 atoms, 375 three-phonon q-points): 5.7 min on 16 vCPUs (AMD EPYC).", "Together these used 12 vCPU-hours."]}}